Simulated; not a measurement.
{"series": "Loss of X from AlH2X as a radical, in the gas", "what_changes": "the ligand X", "about": "These values are gathered from the members' own records, and the series may have further members that aren't given here. A pair of members is compared in the methods that have both. The methods disagree on it if two put it in opposite orders, each by more than any stated margin, and it's otherwise too close to tell if one is within that margin. Signs are counted likewise. A percentage is null where the mean size is within the margin. Agreement between methods doesn't show that they're right.", "quantities": [{"quantity": "the reaction's enthalpy at 298 K, in kJ/mol", "methods_and_checks": ["Single points, in Gaussian bases, on PBE0-D3(BJ) structures, with shared vibrational and spin–orbit terms. CCSD(T) is in a triple-zeta basis, with MP2's correction to quadruple zeta. A member may never have been made. The check that follows covers only the members that are marked as within it. On 36 measured main-group bond enthalpies (nearly all to H, halogens or alkyls, and none of them to Ga or In), ωB97M-V is off by a mean of 10 kJ/mol (3.1%), and passes the marks that were set beforehand."], "members": [{"member": "AlH3 (X = H)", "ωB97M-V": 359.7, "PBE0-D3(BJ)": 333.3, "r²SCAN-D4": 337.1, "ωB97M(2)": 356.1, "CCSD(T)": 354.6}, {"member": "AlH2Me (X = Me)", "ωB97M-V": 354.3, "PBE0-D3(BJ)": 331.4, "r²SCAN-D4": 318.8, "ωB97M(2)": 350.1, "CCSD(T)": 341.9}, {"member": "AlH2Et (X = Et)", "ωB97M-V": 327.7, "PBE0-D3(BJ)": 303.3, "r²SCAN-D4": 290.0, "ωB97M(2)": 325.3, "CCSD(T)": 318.7}, {"member": "AlH2(nPr) (X = nPr, propyl)", "ωB97M-V": 331.9, "PBE0-D3(BJ)": 307.5, "r²SCAN-D4": 294.3, "ωB97M(2)": 329.2, "CCSD(T)": 322.5}, {"member": "AlH2(iPr) (X = iPr, isopropyl)", "ωB97M-V": 305.5, "PBE0-D3(BJ)": 279.3, "r²SCAN-D4": 265.5, "ωB97M(2)": 304.6, "CCSD(T)": 299.2}, {"member": "AlH2(iBu) (X = iBu, isobutyl)", "ωB97M-V": 334.9, "PBE0-D3(BJ)": 310.4, "r²SCAN-D4": 297.1, "ωB97M(2)": 331.4, "CCSD(T)": 324.6}, {"member": "AlH2(tBu) (X = tBu, tert-butyl)", "ωB97M-V": 293.3, "PBE0-D3(BJ)": 264.5, "r²SCAN-D4": 251.2, "ωB97M(2)": 293.2, "CCSD(T)": 288.2}, {"member": "AlH2(CF3) (X = CF3, trifluoromethyl)", "ωB97M-V": 344.0, "PBE0-D3(BJ)": 307.9, "r²SCAN-D4": 301.6, "ωB97M(2)": 336.5, "CCSD(T)": 331.6}, {"member": "AlH2(vinyl) (X = vinyl, vinyl)", "ωB97M-V": 390.1, "PBE0-D3(BJ)": 365.3, "r²SCAN-D4": 353.0, "ωB97M(2)": 388.4, "CCSD(T)": 380.8}, {"member": "AlH2Ph (X = Ph)", "ωB97M-V": 399.5, "PBE0-D3(BJ)": 373.4, "r²SCAN-D4": 359.4, "ωB97M(2)": 398.2, "CCSD(T)": 390.0}, {"member": "AlH2(SiH3) (X = SiH3, silyl)", "ωB97M-V": 296.7, "PBE0-D3(BJ)": 281.4, "r²SCAN-D4": 270.0, "ωB97M(2)": 291.6, "CCSD(T)": 290.7}, {"member": "AlH2(SiMe3) (X = SiMe3, trimethylsilyl)", "ωB97M-V": 291.8, "PBE0-D3(BJ)": 273.0, "r²SCAN-D4": 261.3, "ωB97M(2)": 286.0, "CCSD(T)": 285.8}, {"member": "AlH2F (X = F)", "ωB97M-V": 664.6, "PBE0-D3(BJ)": 634.7, "r²SCAN-D4": 646.9, "ωB97M(2)": 658.9, "CCSD(T)": 663.0}, {"member": "AlH2Cl (X = Cl)", "ωB97M-V": 510.0, "PBE0-D3(BJ)": 489.5, "r²SCAN-D4": 494.3, "ωB97M(2)": 502.4, "CCSD(T)": 497.7}, {"member": "AlH2Br (X = Br)", "ωB97M-V": 431.9, "PBE0-D3(BJ)": 422.2, "r²SCAN-D4": 426.7, "ωB97M(2)": 435.2, "CCSD(T)": 432.3}, {"member": "AlH2I (X = I)", "ωB97M-V": 348.7, "PBE0-D3(BJ)": 344.0, "r²SCAN-D4": 342.7, "ωB97M(2)": 354.8, "CCSD(T)": 351.8}, {"member": "AlH2(NCO) (X = NCO, isocyanato)", "ωB97M-V": 524.5, "PBE0-D3(BJ)": 505.7, "r²SCAN-D4": 501.9, "ωB97M(2)": 524.3, "CCSD(T)": 518.1}, {"member": "AlH2(NH2) (X = NH2, amido)", "ωB97M-V": 465.7, "PBE0-D3(BJ)": 438.8, "r²SCAN-D4": 435.1, "ωB97M(2)": 463.4, "CCSD(T)": 456.7}, {"member": "AlH2(NHMe) (X = NHMe, methylamido)", "ωB97M-V": 431.1, "PBE0-D3(BJ)": 404.0, "r²SCAN-D4": 398.1, "ωB97M(2)": 431.0, "CCSD(T)": 427.0}, {"member": "AlH2(NHtBu) (X = NHtBu, tert-butylamido)", "ωB97M-V": 435.1, "PBE0-D3(BJ)": 407.6, "r²SCAN-D4": 402.1, "ωB97M(2)": 434.2, "CCSD(T)": 429.8}, {"member": "AlH2(NMe2) (X = NMe2, dimethylamido)", "ωB97M-V": 405.1, "PBE0-D3(BJ)": 378.1, "r²SCAN-D4": 371.0, "ωB97M(2)": 406.6, "CCSD(T)": 403.7}, {"member": "AlH2(NEtMe) (X = NEtMe, ethylmethylamido)", "ωB97M-V": 401.5, "PBE0-D3(BJ)": 374.6, "r²SCAN-D4": 367.2, "ωB97M(2)": 403.0, "CCSD(T)": 400.8}, {"member": "AlH2(NEt2) (X = NEt2, diethylamido)", "ωB97M-V": 397.9, "PBE0-D3(BJ)": 371.0, "r²SCAN-D4": 363.4, "ωB97M(2)": 399.5, "CCSD(T)": 397.8}, {"member": "AlH2(NiPr2) (X = NiPr2, diisopropylamido)", "ωB97M-V": 397.1, "PBE0-D3(BJ)": 369.2, "r²SCAN-D4": 360.4, "ωB97M(2)": 396.1, "CCSD(T)": 393.0}, {"member": "AlH2(hmds) (X = hmds, bis(trimethylsilyl)amido)", "ωB97M-V": 475.4, "PBE0-D3(BJ)": 447.4, "r²SCAN-D4": 438.0, "ωB97M(2)": 473.8, "CCSD(T)": 471.7}, {"member": "AlH2(OH) (X = OH, hydroxo)", "ωB97M-V": 547.3, "PBE0-D3(BJ)": 518.6, "r²SCAN-D4": 523.3, "ωB97M(2)": 545.4, "CCSD(T)": 543.6}, {"member": "AlH2(OMe) (X = OMe, methoxo)", "ωB97M-V": 483.8, "PBE0-D3(BJ)": 452.3, "r²SCAN-D4": 452.5, "ωB97M(2)": 484.8, "CCSD(T)": 487.4}, {"member": "AlH2(OEt) (X = OEt, ethoxo)", "ωB97M-V": 484.2, "PBE0-D3(BJ)": 452.6, "r²SCAN-D4": 452.8, "ωB97M(2)": 486.0, "CCSD(T)": 489.1}, {"member": "AlH2(OiPr) (X = OiPr, isopropoxo)", "ωB97M-V": 492.9, "PBE0-D3(BJ)": 461.3, "r²SCAN-D4": 461.2, "ωB97M(2)": 493.4, "CCSD(T)": 495.3}, {"member": "AlH2(OtBu) (X = OtBu, tert-butoxo)", "ωB97M-V": 493.2, "PBE0-D3(BJ)": 461.3, "r²SCAN-D4": 461.0, "ωB97M(2)": 492.7, "CCSD(T)": 494.7}, {"member": "AlH2(OSiMe3) (X = OSiMe3, trimethylsiloxo)", "ωB97M-V": 566.9, "PBE0-D3(BJ)": 535.5, "r²SCAN-D4": 535.1, "ωB97M(2)": 567.1, "CCSD(T)": 570.7}, {"member": "AlH2(SH) (X = SH, sulfanyl)", "ωB97M-V": 412.2, "PBE0-D3(BJ)": 395.1, "r²SCAN-D4": 394.0, "ωB97M(2)": 407.8, "CCSD(T)": 402.2}, {"member": "AlH2(SMe) (X = SMe, methanethiolato)", "ωB97M-V": 385.5, "PBE0-D3(BJ)": 367.4, "r²SCAN-D4": 365.2, "ωB97M(2)": 382.3, "CCSD(T)": 378.4}], "agreement": {"margin": 4.0, "all methods": {"on_each_member's_sign": {"agree": 33, "disagree": 0}, "on_each_pair's_order": {"agree": 496, "disagree": 7, "too_close_to_tell": 25}}, "PBE0-D3(BJ) against ωB97M-V": {"on_each_member's_sign": {"agree": 33, "disagree": 0}, "on_each_pair's_order": {"agree": 504, "disagree": 2, "too_close_to_tell": 22}, "mean_difference": -24.9, "mean_absolute_difference_as_percent_of_the_mean_size": 6.0, "mean_absolute_difference_in_changes_between_members_as_percent_of_their_mean_size": 7.1}, "r²SCAN-D4 against ωB97M-V": {"on_each_member's_sign": {"agree": 33, "disagree": 0}, "on_each_pair's_order": {"agree": 505, "disagree": 6, "too_close_to_tell": 17}, "mean_difference": -30.1, "mean_absolute_difference_as_percent_of_the_mean_size": 7.2, "mean_absolute_difference_in_changes_between_members_as_percent_of_their_mean_size": 10.3}, "ωB97M(2) against ωB97M-V": {"on_each_member's_sign": {"agree": 33, "disagree": 0}, "on_each_pair's_order": {"agree": 510, "disagree": 1, "too_close_to_tell": 17}, "mean_difference": -1.54, "mean_absolute_difference_as_percent_of_the_mean_size": 0.6, "mean_absolute_difference_in_changes_between_members_as_percent_of_their_mean_size": 3.4}, "CCSD(T) against ωB97M-V": {"on_each_member's_sign": {"agree": 33, "disagree": 0}, "on_each_pair's_order": {"agree": 506, "disagree": 1, "too_close_to_tell": 21}, "mean_difference": -4.56, "mean_absolute_difference_as_percent_of_the_mean_size": 1.4, "mean_absolute_difference_in_changes_between_members_as_percent_of_their_mean_size": 5.9}}}, {"quantity": "the length of the bond that breaks, in Å", "methods_and_checks": ["Relaxed in PBE0-D3(BJ), in the DFT code. On 33 measured gas-phase bond lengths, PBE0-D3(BJ) is off by a mean of 0.009 Å (0.5%), and passes the marks that were set beforehand."], "members": [{"member": "AlH3 (X = H)", "PBE0-D3(BJ)": 1.584}, {"member": "AlH2Me (X = Me)", "PBE0-D3(BJ)": 1.949}, {"member": "AlH2Et (X = Et)", "PBE0-D3(BJ)": 1.957}, {"member": "AlH2(nPr) (X = nPr, propyl)", "PBE0-D3(BJ)": 1.959}, {"member": "AlH2(iPr) (X = iPr, isopropyl)", "PBE0-D3(BJ)": 1.967}, {"member": "AlH2(iBu) (X = iBu, isobutyl)", "PBE0-D3(BJ)": 1.962}, {"member": "AlH2(tBu) (X = tBu, tert-butyl)", "PBE0-D3(BJ)": 1.975}, {"member": "AlH2(CF3) (X = CF3, trifluoromethyl)", "PBE0-D3(BJ)": 2.03}, {"member": "AlH2(vinyl) (X = vinyl, vinyl)", "PBE0-D3(BJ)": 1.937}, {"member": "AlH2Ph (X = Ph)", "PBE0-D3(BJ)": 1.939}, {"member": "AlH2(SiH3) (X = SiH3, silyl)", "PBE0-D3(BJ)": 2.456}, {"member": "AlH2(SiMe3) (X = SiMe3, trimethylsilyl)", "PBE0-D3(BJ)": 2.469}, {"member": "AlH2F (X = F)", "PBE0-D3(BJ)": 1.651}, {"member": "AlH2Cl (X = Cl)", "PBE0-D3(BJ)": 2.097}, {"member": "AlH2Br (X = Br)", "PBE0-D3(BJ)": 2.252}, {"member": "AlH2I (X = I)", "PBE0-D3(BJ)": 2.473}, {"member": "AlH2(NCO) (X = NCO, isocyanato)", "PBE0-D3(BJ)": 1.769}, {"member": "AlH2(NH2) (X = NH2, amido)", "PBE0-D3(BJ)": 1.766}, {"member": "AlH2(NHMe) (X = NHMe, methylamido)", "PBE0-D3(BJ)": 1.767}, {"member": "AlH2(NHtBu) (X = NHtBu, tert-butylamido)", "PBE0-D3(BJ)": 1.77}, {"member": "AlH2(NMe2) (X = NMe2, dimethylamido)", "PBE0-D3(BJ)": 1.771}, {"member": "AlH2(NEtMe) (X = NEtMe, ethylmethylamido)", "PBE0-D3(BJ)": 1.771}, {"member": "AlH2(NEt2) (X = NEt2, diethylamido)", "PBE0-D3(BJ)": 1.772}, {"member": "AlH2(NiPr2) (X = NiPr2, diisopropylamido)", "PBE0-D3(BJ)": 1.776}, {"member": "AlH2(hmds) (X = hmds, bis(trimethylsilyl)amido)", "PBE0-D3(BJ)": 1.791}, {"member": "AlH2(OH) (X = OH, hydroxo)", "PBE0-D3(BJ)": 1.696}, {"member": "AlH2(OMe) (X = OMe, methoxo)", "PBE0-D3(BJ)": 1.687}, {"member": "AlH2(OEt) (X = OEt, ethoxo)", "PBE0-D3(BJ)": 1.687}, {"member": "AlH2(OiPr) (X = OiPr, isopropoxo)", "PBE0-D3(BJ)": 1.687}, {"member": "AlH2(OtBu) (X = OtBu, tert-butoxo)", "PBE0-D3(BJ)": 1.685}, {"member": "AlH2(OSiMe3) (X = OSiMe3, trimethylsiloxo)", "PBE0-D3(BJ)": 1.676}, {"member": "AlH2(SH) (X = SH, sulfanyl)", "PBE0-D3(BJ)": 2.181}, {"member": "AlH2(SMe) (X = SMe, methanethiolato)", "PBE0-D3(BJ)": 2.167}]}]}